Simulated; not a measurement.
{"formula": "AcRhTeO6", "space_group": "P312", "property": "spin–orbit splittings at the band edges", "method": {"name": "r²SCAN with spin–orbit coupling", "program": "dft", "known_error": "In our tests on 11 semiconductors with no atom heavier than tellurium, r²SCAN's split-off energies were typically 5% under the measured ones (in Carrier and Wei, arXiv:cond-mat/0403409), while its gaps are usually too narrow, and its spin splittings have had only one test against measurement (Sakano et al., arXiv:1205.3005)."}, "notes": ["The bands, and so the gap, were made self-consistent with spin–orbit coupling, with no atom moved.", "Coordinates of k are in the reciprocal axes of the conventional cell.", "The remaining notes are on the crystal's structure and ground state.", "In our tests on compounds of Rh, Ir, Pd, Pt or Au with oxygen or a halogen, the gap in r²SCAN was typically 30 to 50% narrower than HSE06's, which may itself be too wide."], "structure": {"cell": {"a": 5.266, "c": 5.384}, "sites": [["Rh", "1a", 0, 0, 0], ["Ac", "1d", "1/3", "2/3", 0.5], ["Te", "1e", "2/3", "1/3", 0], ["O", "6l", 0.3471, 0.0434, 0.7975]], "relaxed_in": "r²SCAN", "starting_structure": "a calculated one from the Alexandria database"}, "values": {"r²SCAN_gap_without_the_coupling_eV": 2.45, "r²SCAN_gap_with_the_coupling_eV": 2.36, "valence_top_at": "near k = (0.33, 0.33, 0.39)", "conduction_bottom_at": "near k = (0.67, −0.33, 0.12)", "valence_spin_splitting_meV": 190, "conduction_spin_splitting_meV": 74}, "ground_state": {"method": "r²SCAN", "program": "dft", "energy_above_hull_meV_per_atom": 0, "magnetic_order": "none"}, "notes_on_the_results": {"notes": ["Without the coupling, neither edge is a threefold level that lies clear of the other bands, so no split-off energy is given.", "Spins at the valence edge: the next level's spin isn't opposed to the edge's. The edge and the nearest level with an opposed spin lie 193 meV apart, with their spins along [0 0 1]. The edge is a valley away from the k-points at which time reversal makes them meet, so it has no linear coefficient.", "Spins at the conduction edge: the band's two branches lie 74 meV apart, with their spins along [0 0 1]. The edge is a valley away from the k-points at which time reversal makes them meet, so it has no linear coefficient."]}, "run_times": {"this_property": ["r²SCAN+SOC single point with band energies (9 atoms, 81 k-points, with a search for the band edges over many further k-points): 62 s on 16 vCPUs (Intel Xeon)."]}}